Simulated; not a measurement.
{"formula": "C12H21F2NO3S", "space_group": "P2_1", "property": "relaxed structure and formation energy", "method": {"name": "r²SCAN+rVV10", "program": "dft", "known_error": "On molecular and organic crystals with hydrogen in our tests, none with a Hubbard U, it put 14 formation energies 0.1 eV per atom below their measured enthalpies, and made volumes 5% too small, on average. Its competing phases and elements may have used any of our builds. Put on one zero, their energies agreed within 0.13 meV per atom in nine of ten, but about one magnetic run in fifty ended in another state."}, "notes": ["The hull is built from a list of measured and predicted phases of these elements, in the same method. Most of those were relaxed by a learned potential and then loosely by DFT, which in a few left the potential's cell as it was.", "The formation energy leaves out zero-point energy, which matters with so much hydrogen, and in our tests those of compounds rich in N–H bonds lay 0.06 to 0.19 eV per atom below their measured enthalpies.", "The cohesive energy is relative to free atoms, and not to free molecules.", "An organic compound can lie far above the hull and still keep, since its bonds change only over high barriers.", "The groups are judged by their atoms' distances, and leave out bonds to metals.", "A label such as C1 counts that element's sites, in the structure's order.", "The formation energy is relative to graphite, H₂ molecules, O₂ molecules, N₂ molecules, orthorhombic S₈ and F₂ molecules.", "Our list of phases has no other structure of this formula, so none was compared.", "In a crystal of molecules, the gap in r²SCAN+rVV10 was typically 35 to 45% narrower than by G₀W₀ in our tests."], "structure": {"cell": {"a": 9.11, "b": 9.352, "c": 9.154, "beta": 113.98}, "sites": [["C", "2a", 0.0061, 0, 0.2332], ["C", "2a", 0.0137, 0.1455, 0.1579], ["C", "2a", 0.0957, 0.1414, 0.0453], ["C", "2a", 0.1548, 0.5325, 0.3671], ["C", "2a", 0.1606, 0.6931, 0.9288], ["C", "2a", 0.1699, 0.9322, 0.3224], ["C", "2a", 0.2145, 0.2295, 0.0568], ["C", "2a", 0.2799, 0.4815, 0.5271], ["C", "2a", 0.3478, 0.873, 0.9338], ["C", "2a", 0.3555, 0.98, 0.8141], ["C", "2a", 0.3769, 0.6041, 0.631], ["C", "2a", 0.3889, 0.3689, 0.5025], ["H", "2a", 0.0524, 0.0619, 0.9506], ["H", "2a", 0.0646, 0.4252, 0.8613], ["H", "2a", 0.0742, 0.221, 0.2545], ["H", "2a", 0.0147, 0.5849, 0.5646], ["H", "2a", 0.0755, 0.4452, 0.3027], ["H", "2a", 0.0805, 0.6189, 0.3803], ["H", "2a", 0.1659, 0.8433, 0.3983], ["H", "2a", 0.2163, 0.5722, 0.2942], ["H", "2a", 0.2594, 0.3102, 0.1498], ["H", "2a", 0.2702, 0.2249, 0.9724], ["H", "2a", 0.2624, 0.0615, 0.7881], ["H", "2a", 0.2986, 0.686, 0.6454], ["H", "2a", 0.3193, 0.2784, 0.4344], ["H", "2a", 0.3374, 0.9279, 0.7014], ["H", "2a", 0.3718, 0.9212, 0.0498], ["H", "2a", 0.4304, 0.7836, 0.9518], ["H", "2a", 0.4586, 0.5671, 0.7496], ["H", "2a", 0.4504, 0.6515, 0.5746], ["H", "2a", 0.4529, 0.4171, 0.4366], ["H", "2a", 0.478, 0.3294, 0.6165], ["H", "2a", 0.4727, 0.0324, 0.8604], ["O", "2a", 0.0748, 0.2747, 0.5241], ["O", "2a", 0.1849, 0.8172, 0.8709], ["O", "2a", 0.2625, 0.625, 0.0337], ["N", "2a", 0.0751, 0.5203, 0.6606], ["S", "2a", 0.1804, 0.3839, 0.6385], ["F", "2a", 0.2303, 0.8828, 0.2174], ["F", "2a", 0.2767, 0.0311, 0.418]], "relaxed_in": "r²SCAN+rVV10", "before_relaxation": {"source": "a measured one from the Crystallography Open Database", "space_group": "P2_1", "cell": {"a": 9.245, "b": 9.534, "c": 9.353, "beta": 113.44}, "sites": [["C", "2a", 0.0062, 0, 0.2358], ["C", "2a", 0.0104, 0.1435, 0.1613], ["C", "2a", 0.09, 0.1409, 0.0481], ["C", "2a", 0.1574, 0.5273, 0.3722], ["C", "2a", 0.1616, 0.6876, 0.9242], ["C", "2a", 0.167, 0.9339, 0.3215], ["C", "2a", 0.2056, 0.228, 0.0581], ["C", "2a", 0.2767, 0.476, 0.5291], ["C", "2a", 0.3505, 0.8615, 0.935], ["C", "2a", 0.3639, 0.9708, 0.8248], ["C", "2a", 0.3737, 0.5959, 0.6316], ["C", "2a", 0.385, 0.3635, 0.5078], ["H", "2a", 0.0558, 0.074, 0.9661], ["H", "2a", 0.0586, 0.4344, 0.849], ["H", "2a", 0.0654, 0.213, 0.2456], ["H", "2a", 0.0666, 0.5979, 0.6076], ["H", "2a", 0.0842, 0.4511, 0.3201], ["H", "2a", 0.0985, 0.6068, 0.3884], ["H", "2a", 0.1572, 0.8526, 0.3846], ["H", "2a", 0.2129, 0.5568, 0.3072], ["H", "2a", 0.2417, 0.2958, 0.1391], ["H", "2a", 0.2522, 0.2225, 0.9842], ["H", "2a", 0.2826, 0.0425, 0.8069], ["H", "2a", 0.3025, 0.6681, 0.6409], ["H", "2a", 0.3215, 0.2835, 0.4511], ["H", "2a", 0.3494, 0.9264, 0.7255], ["H", "2a", 0.3752, 0.9032, 0.0391], ["H", "2a", 0.4253, 0.7839, 0.9463], ["H", "2a", 0.4393, 0.5596, 0.7353], ["H", "2a", 0.4414, 0.6367, 0.5842], ["H", "2a", 0.4422, 0.4028, 0.4485], ["H", "2a", 0.4605, 0.3324, 0.6101], ["H", "2a", 0.4683, 0.0146, 0.8701], ["O", "2a", 0.0706, 0.2773, 0.5256], ["O", "2a", 0.1893, 0.8097, 0.8697], ["O", "2a", 0.2583, 0.6201, 0.0266], ["N", "2a", 0.073, 0.5186, 0.6579], ["S", "2a", 0.1752, 0.3835, 0.6364], ["F", "2a", 0.2292, 0.8891, 0.2194], ["F", "2a", 0.2705, 0.0289, 0.417]]}}, "values": {"formation_energy_eV_per_atom": -0.352, "energy_above_hull_meV_per_atom": 205, "cohesive_energy_eV_per_atom": 4.35, "band_gap_eV": 4.53, "gap_is_direct": true, "least_direct_gap_eV": 4.53, "density_g_per_cm3": 1.39, "volume_Å3_per_atom": 8.91, "magnetic_order": "none", "covalent_groups_of_non_metals_per_formula_unit": {"C12H21F2NO3S": 1}, "dimensions_of_bonding": 0, "is_polar": true, "nearest_neighbours_Å": {"H–N": 1.02, "C–H": 1.08, "C–O": 1.21, "C–C": 1.33, "C–F": 1.37, "O–S": 1.5}, "neighbours": {"C1": "1 H at 1.10 Å, 1 N at 1.45 Å and 2 C at 1.52 and 1.54 Å", "C2": "1 H at 1.09 Å and 3 C (1 at 1.50, 1 at 1.52 and 1 at 1.54 Å)", "C3": "1 H at 1.09 Å and 2 C at 1.33 and 1.50 Å (C–C–C 123°)", "C4, C10, C11 and C12": "3 H at 1.09 Å and 1 C at 1.51 to 1.53 Å", "C5": "2 O at 1.21 and 1.33 Å (125° apart) and 1 C at 1.52 Å", "C6": "1 H at 1.09 Å, 2 F at 1.37 Å and 1 C at 1.52 Å", "C7": "2 H at 1.08 and 1.09 Å (117° apart) and 1 C at 1.33 Å", "C8": "3 C (2 at 1.52 and 1 at 1.53 Å) and 1 S at 1.86 Å", "C9": "2 H at 1.09 Å (108° apart), 1 O at 1.45 Å and 1 C at 1.51 Å (O–C–C 107°)", "H1, H2, H3, H5, H6, H7, H8, H9, H10, H11, H12, H13, H14, H15, H16, H17, H18, H19, H20 and H21": "1 C at 1.08 to 1.10 Å", "H4": "1 N at 1.02 Å, facing 1 O at 1.98 Å (N–H···O 150°)", "O1": "1 S at 1.50 Å", "O2": "2 C at 1.33 and 1.45 Å (118° apart)", "O3": "1 C at 1.21 Å", "N": "1 H at 1.02 Å, 1 C at 1.45 Å and 1 S at 1.66 Å (C–N–S 117°)", "S": "1 O at 1.50 Å, 1 N at 1.66 Å (O–S–N 112°) and 1 C at 1.86 Å", "F1 and F2": "1 C at 1.37 Å"}, "lowest_mixture_of_other_formulas": [{"formula": "CH4", "space_group": "I-43m", "share_of_atoms": 0.312, "formation_energy_eV_per_atom": -0.258, "structure_is_from": "the Materials Project"}, {"formula": "C", "share_of_atoms": 0.237}, {"formula": "H2O", "space_group": "R-3", "share_of_atoms": 0.225, "formation_energy_eV_per_atom": -1.067, "structure_is_from": "the Materials Project"}, {"formula": "NH4HF2", "space_group": "Pmna", "share_of_atoms": 0.2, "formation_energy_eV_per_atom": -1.183, "structure_is_from": "the Materials Project"}, {"formula": "S", "share_of_atoms": 0.025}], "energy_above_that_mixture_meV_per_atom": 205}, "measured": ["Measured at 140 K: a = 9.245 Å, b = 9.534 Å, c = 9.353 Å and β = 113.44° (Chem.Commun., 2013; COD 7109634). The relaxed volume is 5.8% smaller. In the measured cell, the relaxed fractional coordinates put every atom but H within 0.12 Å of its measured place, and every H within 0.52 Å. A measured place of H is often rough, above all where it was found with X-rays, which hardly see H and put it too near the atom that it is bonded to."], "notes_on_the_results": {"notes": ["DFT reaches this structure both by itself and after a learned potential has taken the relaxation's first steps. No distortion of lower symmetry was looked for, except any that an order of spins or orbitals brings, so the crystal may be unstable against one.", "Its volume ends 6% smaller than in the measured structure from which it began. The calculation leaves out thermal and zero-point expansion.", "The strongest bonds, judged by their lengths, form separate C₁₂H₂₁O₃NSF₂ groups, and the shortest contact between those is H–O at 1.98 Å. Between atoms other than H it is O–N at 2.92 Å.", "No moments survive from a start with parallel spins.", "The band gap is direct, at the zone-boundary point k = (0.5, 0, 0). The valence bands are as high at the zone-boundary point k = (0.5, 0, −0.5), to within 0.01 eV. Here k is in the reciprocal axes of the conventional cell."]}, "run_times": {"relaxation_and_ground_state": ["The learned potential PET-MAD, first guess at the structure, which DFT may not use (80 atoms): 45 s on 4 vCPUs (AMD EPYC).", "r²SCAN+rVV10 single point, 2 runs (80 atoms, 16 k-points, spin-polarised): 34 s each on 16 vCPUs (Intel Xeon).", "r²SCAN+rVV10 relaxation, 3 runs (80 atoms): from 45 s (8 k-points, 16 steps) to 1.9 min (16 k-points, 16 steps) on 16 vCPUs (Intel Xeon), summing to 3.8 min.", "r²SCAN+rVV10 single point with band energies, 2 runs (80 atoms, 16 k-points): 37 s (bands at 22 k-points) and 81 s (bands at 61 k-points) on 16 vCPUs (Intel Xeon).", "Together these used 1.9 vCPU-hours."]}}